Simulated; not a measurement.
{"film": "MoSi2", "face": "tetragonal MoSi₂(112)", "precursor": "MoF6", "co_reactants": ["SiH3N(CH3)2"], "about": "A calculated cycle of thermal atomic layer deposition (ALD), in growth on one face of the film itself, so it says nothing of nucleation on another material. Its values are calculated, and use a measurement only where they say so. The precursor and the process may never have been tried, and volatility wasn't calculated. * marks an adsorbed species, (g) a gas and (s) a solid. Formulas show which atoms are joined, and no multiple bonds.", "caveat": "In rev-vdW-DF2's tests of this slab with Cl, CO and an adatom, a finer k-mesh than the energies' moved an energy of adsorption by up to 0.02 eV (1.8%), a wider cell (where the site was the same) by 0.03 eV (2.3%), and more held layers by 0.09 eV (7.4%), where the percentages are of those energies' mean size. Its outer atoms shift off their symmetric places, in patterns that lie within 0.02 eV a cell of one another. The film is taken to be this form of the crystal, though it may grow in another, or be amorphous.", "series": ["Thermal ALD on tetragonal MoSi₂(112) with SiH3N(CH3)2, in which the metal's precursor changes", "Thermal ALD on tetragonal MoSi₂(112) from MoF6, in which the co-reactant changes", "Thermal ALD from MoF6 and SiH3N(CH3)2, in which the film or its face changes"], "conditions": "MoF6 at 10 Pa for 2 s, then SiH3N(CH3)2 at 100 Pa for 10 s, each followed by 5 s in vacuum.", "method": {"slab": "The slab was cut from the crystal at rev-vdW-DF2's lattice (a = 3.215, c = 7.867 Å), and is 8.3 Å thick, with its lowest 57% of atoms held and Si outermost. In rev-vdW-DF2 it had the lowest surface energy of 19 endings of 9 low-index faces that aren't polar, each in its smallest cell, at chemical potentials midway between those of the film's equilibria with its two neighbouring solids.", "dft": "Plane-wave PAW DFT in our DFT code. Each adsorbed fragment and each step was calculated alone on a slab about 11 to 14 Å wide. Learned potentials proposed poses and paths, and rev-vdW-DF2 gave the structures and the adsorbates' harmonic vibrations. r²SCAN+rVV10, optB88-vdW and RPBE are single points on those. optB88-vdW is close kin to rev-vdW-DF2, so their agreement shows little. RPBE has no dispersion, and can leave a molecule unbound on those structures, which acts as a false barrier to its landing, so its kinetics means little for bulky precursors.", "network": "The steps were listed by rule: the loss of each ligand, the scissions of small fragments, chosen transfers of H and of ligands, and the ways to volatile products. A step outside that list may be faster. A metal complex or silane that any of our cycles doses is taken only in the pose in which it lands, even where a step makes it on the face. Some have a form that is lower by 0.2 to about 2 eV, so such a step can be far too slow. A larger ligand breaks down only by the one or two routes that a rough search with the learned potential PET-MAD found easiest, and takes H in one order. That choice matters: for one Ru precursor, adding other cycles' carbon fragments cut the growth 7 to 600 times, and the precursor's own deposition thousands of times.", "rates": "Harmonic transition-state theory, on the adsorbates' own modes less a saddle's lowest, with those under 50 cm⁻¹ raised to that, and ideal gases with their full entropy. There's no tunnelling, and equivalent paths count once. Diffusion and a molecule's landing in its adsorbed state are assumed to have no barrier. An atom joins or leaves a solid, with no barrier, as a bare adatom. On a flat face a lone one usually lies well above the solid, so the last ligand may leave more easily at a real step or island. A metal atom can also do so with one of the face's O, as at a kink, and in a further run with one halogen. Either can give etching, which may or may not be real. Where DFT's layers of a compound film's own elements, or of Al or Zn, gather into islands, atoms also pass straight between those and the solids, which can speed etching as well as growth, though a step's values are a lone adatom's. Other atoms first have to leave theirs.", "simulation": "Our own mean-field rate equations, with 15 sites a nm² and nothing fitted to measurements, ran from the clean face for up to 100 cycles. Residues can go on building up for thousands, so even a growth that isn't marked as still changing may later fall, or stop. By-products never return, one with a metal, Si or B but no C or H leaves no faster than its vapour pressure in that functional allows (where it isn't also a reactant, and the calculated solids and 100 Pa of O2 can make it up; RPBE's is often many powers of ten above the others', and can give false etching), and the face keeps its structure. In a cycle, residues stay on top and block the face, and a solid that their chemical potentials favour is only noted. The precursor was also run by itself, on the steps that all its cycles on this face share, and once more with its metal's carbides, nitrides, oxides and phosphides free to grow and one atomic layer of the film within reach. Any carbon of its own can also become graphite, with no barrier, in a third such run, and in no other. In those three its own O, and its N except on a nitride, are crowded as its other fragments are. No other solid has a surface of its own, so the model can miss the growth of an oxide that ends a real window. The cycles ended sooner only where they repeated exactly, or were very slow to integrate. Any others are marked as still changing if their deposit varied by over 5% plus 0.005 atoms a nm² in the last 30, unless they swing. A swing's mean can depend on the time steps. The metal and each calculated compound of the film's two elements can grow, with no barrier to nucleation or to mixing, though a bare metal atom reaches a compound only through its pure solid, and one atomic layer of the earlier film can react in each cycle, or in the whole of a reactant's run by itself. Many windows rest on that depth. Si or B that nothing takes up stays adsorbed, so its dose limits itself by assumption. Bare foreign adatoms that are under 1e-20 a site name no solid, unless the face also holds islands of them, or bare carbon chains.", "crowding": "A fragment's binding weakens as in DFT's layers of it, or of one with the same two or more atoms other than H, and steeply beyond the densest, which a small cell can make too sharp for a large ligand. Any other, and NH3, is raised by the layer's spreading pressure times its van der Waals footprint, and if it's volatile by at most its binding. Any attraction in DFT's layers is left out, unless single atoms gather into islands. A gas with a calculated vapour pressure counts as volatile above 1e-4 Pa, a sharp switch that can itself start or stop the growth. Only this cycle's own layers lend their curves, so another cycle on this face may crowd the same fragment differently. A molecule that may lie on top of the layer takes almost no room, so one that evaporates slowly can pile up past a layer. A metal complex's saddle is raised as its reactants are, and any other by the mean of its two sides. There are no hydrogen bonds between unlike species, so NH3 and H2O are hindered too much. In 5678 of our rev-vdW-DF2 calculations of a fragment or a saddle in a layer of another, made after this rule was chosen, the mean rise was 0.52 eV, and 0.80 eV by this rule, whose mean error was 0.50 eV (77% of the rises' mean size). 40% of those layers were of O, CO, Cl or F, and 75% on pure metals. A full layer can jam, since a step's products need their whole size in it, which can give a false lack of growth. Growth can be very sensitive to those sizes: making one residue 7% smaller cut one cycle's a hundredfold, and giving fragments that differ only in H their own sizes, in place of one, moved some onsets by over 200 K, in several functionals alike. The model also assumes that H crowds only H, that bare metal atoms crowd only each other, that a co-reactant's own O, N, halogen, Si, B, Al or Zn species crowd only each other (but for O beside a halide or oxide precursor), and that all the rest crowd each other. In DFT's layers those groups do crowd each other. The assumption stands in for a real layer's defects and for reactions on top of it, so the groups' amounts can add up to more than a real face holds. One further run has a single group. Where a layer was calculated in two cells, and its lone fragment binds more strongly in the wider one than in the narrower, that gain is left out, as is any smaller repulsion."}, "checks_against_measurements": ["This model missed our pass mark against published processes (70% of each outcome right, and temperatures within 50 K, better than guessing their median and 75% in order). So did an earlier version, whose cases guided its changes. It ran at its own doses, on flat faces, and is fitted to no case, but wasn't built blind to any. Growth counted, self-limited or not, at any temperature that the paper tried, unless one foreign solid stayed favoured. The figures are rev-vdW-DF2's. Its new cases are too few for a pass. Of 6 processes that grew the metal, it grew it in 3, but all of those are just old cases with one more dose. In 6 that grew an oxide or a nitride, it grew no metal, but nothing else either. For 7 precursors, its temperatures of decomposition were a mean 219 K from the published ones (42% of the absolute temperature; +162 K with its sign), or 120 K (23%; +40 K) if their carbon can become graphite, against 85 K for guessing their median. Many of the published ones are only upper bounds, and one is disputed. On the old cases, which are no test of the changes, it grew the metal in 19 of the 24 that did (RPBE in 4, and rev-vdW-DF2 in 2 if every adsorbate crowds every other), and wrongly in 3 of the 11 that didn't. It was off by 78 K (16%; +58 K) in 18 lowest reported temperatures of growth, against 47 K for guessing, and by 267 K (50%; +255 K) in 8 of decomposition, or 126 K (24%; +37 K) with graphite, against 86 K. Temperatures outside 50 to 650 °C count as those ends, and without graphite 9 of the 15 precursors didn't decompose below 650 °C. Most of the processes that grew the metal burn the ligands of Ru, Rh or Ir, and none confirms the model's growth from a chloride, or of a silicide or an aluminide.", "Against the tabulated enthalpies of 26 whole reactions of 12 precursors (halides, carbonyls and RuO₄), for each molecule of precursor, the mean absolute error was 1.57 eV (47% of the mean size) in rev-vdW-DF2, 1.59 (47%) in r²SCAN+rVV10, 1.94 (57%) in optB88-vdW and 1.76 (52%) in RPBE. Every one was too far uphill in every method, so the methods' spread doesn't show this error. VASP repeated three of them in all but RPBE, and was a further 0.05 to 0.36 eV uphill (2% to 13% of the error). In rev-vdW-DF2, 93 differences between them of over 0.3 eV (5.1 on average) were 15% off, and 95% had the right sign. So rev-vdW-DF2 missed our pass mark (0.5 eV and 15%). For 3 that burn two precursors' ligands, the mean absolute error was 5.53 eV (8.9% of the mean size) in rev-vdW-DF2, 4.46 (7.1%) in r²SCAN+rVV10, 5.67 (9.1%) in optB88-vdW and 4.88 (7.8%) in RPBE. So rev-vdW-DF2 missed our pass mark (the same).", "Against 15 barriers of small molecules on Ru, Rh, Ir and NiAl, derived from measurements (three are those of functionals that match molecular beams, one of them RPBE), the mean absolute error was 0.41 eV (46% of the mean size) in rev-vdW-DF2, 0.50 (55%) in r²SCAN+rVV10, 0.35 (39%) in optB88-vdW and 0.16 (18%) in RPBE. On average rev-vdW-DF2 put the 7 from the gas 0.56 eV (77%) too low, the 5 splittings on the surface 0.29 eV (31%) too low and the 3 recombinations 0.28 eV (22%) too high. In rev-vdW-DF2, 29 differences between them of over 0.2 eV (0.87 on average) were 58% off, and 86% had the right sign. So rev-vdW-DF2 missed our pass mark (0.2 eV and 25%, with differences under 50% off and 85% right in sign). RPBE met it. Trends between faces are barely tested. No measured case had a halogen, a precursor or a large ligand, or was on Mo or a silicide.", "Against 9 binding energies of H, O and small molecules on Ru, Rh and Ir, derived from measurements, the mean absolute error was 0.33 eV (29% of the mean size) in rev-vdW-DF2, 0.49 (43%) in r²SCAN+rVV10, 0.33 (29%) in optB88-vdW and 0.29 (25%) in RPBE. In rev-vdW-DF2, all of them were too strong. RPBE's error is mostly that of NH₃ and two alkanes, which it binds too weakly or not at all. In rev-vdW-DF2, 7 differences between them of over 0.2 eV (0.61 on average) were 25% off, and 100% had the right sign. So rev-vdW-DF2 missed our pass mark (0.2 eV and 25%, with differences under 50% off and 85% right in sign). Trends between faces are barely tested. No measured case had a halogen, a precursor or a large ligand, or was on Mo or a compound."], "this_network": {"fragments": 73, "steps": {"with a saddle": 110, "with no saddle on their lowest proposed path": 3, "with an estimated top": 3, "dropped, since a fragment of theirs falls apart by itself": 1}, "layers": 17}, "how_steps_are_given": "Each functional's list is the reaction energy and the barrier (electronic, in eV), and log10 of the rate constant per second at 200, 300 and 400 °C. All are for the bare face, and count from reactants that lie apart, so crowding changes them. A rate is the constant times each reactant's coverage, and a landing's is for one site at its dose's pressure. The bonds and the prefactor are rev-vdW-DF2's, and the prefactor goes with the electronic barrier at 300 °C. The lists of fastest steps rank only scissions, chosen transfers and desorption, and not additions or most other reverse steps, which may be faster.", "cycle": {"simulation": "rev-vdW-DF2's at 300 °C", "outcome": "self-limited growth; a dose converts or removes nearly all of the main solid within reach, so the amounts may depend on that assumed depth", "its last cycle's balance for each Mo atom, to two figures, without traces but with side reactions, which an endless supply of gas can make huge": "14 MoF6(g) + 7.6 SiH3N(CH3)2(g) → MoSi2(s) + 13 MoF5(g) + 0.1 MoF4(g) + 0.28 SiF3N(CH3)2(g) + 3.8 SiF4(g) + 5.8 HN(CH3)2(g) + 1.5 CH3NCH2(g) + 1.3 SiF2(g) + 0.2 SiH3F(g) + 8.9 H2(g)", "route": "One closed route along that cycle's net flows, for one unit of MoSi2. Others run beside it, so its net reaction needn't be the balance.", "net": {"reaction": "MoF6(g) + 7/2 SiH3N(CH3)2(g) → MoSi2(s) + 3/2 SiF4(g) + 7/2 HN(CH3)2(g) + 7/2 H2(g)", "electronic energy, and free energy at 200, 300 and 400 °C with each gas at 1 bar, in eV": {"rev-vdW-DF2": [-7.16, -9.06, -9.48, -9.89], "r²SCAN+rVV10": [-7.7, -9.6, -10.02, -10.44], "optB88-vdW": [-6.48, -8.39, -8.8, -9.22], "RPBE": [-6.99, -8.9, -9.31, -9.73]}, "agreement": "The functionals agree on the sign at 300 °C, where they differ by up to 1.22 eV, or 13% of its mean size.", "by_other_methods": {"about": "Enthalpy at 298 K, partly from measurement. The gases and the solid's free atoms are in each method, in Gaussians, with rev-vdW-DF2's vibrations. The atoms condense by their elements' measured enthalpies of sublimation (CRC Handbook, 2000), and a compound forms from its elements in rev-vdW-DF2. It has no spin–orbit coupling, whose lowering of a heavy atom would put deposition further downhill. No rate or simulation uses it. Against the tabulated enthalpies of 12 reductions of gaseous halides and oxides by H₂, the mean absolute error was 0.46 eV (20% of the mean size) in ωB97M-V, 0.55 (23%) in ωB97M(2) and 0.35 (15%) in CCSD(T). So ωB97M-V missed our pass mark (0.5 eV and 15%). On the 26 reactions by which the slabs' methods were checked, the mean absolute error was 0.72 eV (21% of the mean size) in ωB97M-V, 0.85 (25%) in ωB97M(2) and 0.32 (9.4%) in CCSD(T). On the 3 that burn ligands, the mean absolute error was 1.68 eV (2.7% of the mean size) in ωB97M-V, 1.68 (2.7%) in ωB97M(2) and 0.32 (2.1%) in CCSD(T) (on the 1 that gave a value). No scored case had Rh or Ir.", "enthalpy_at_25_°C_eV": {"CCSD(T)": -10.05, "ωB97M-V": -9.19, "ωB97M(2)": -8.81}}}, "doses": [{"dose": "MoF6", "sum": "MoF6(g) + 11/6 Si* → 1/3 Mo3Si(s) + 3/2 SiF4(g)", "steps": [{"step": "MoF6(g) → MoF6*", "rev-vdW-DF2": [-2.46, 0.0, 3.7, 3.7, 3.7], "r²SCAN+rVV10": [-3.16, 0.0, 3.7, 3.7, 3.7], "optB88-vdW": [-2.69, 0.0, 3.7, 3.7, 3.7], "RPBE": [-1.92, 0.0, 3.7, 3.7, 3.7]}, {"step": "MoF6* → MoF5* + F*", "rev-vdW-DF2": [-1.19, 9.2, 9.8, 10.2], "r²SCAN+rVV10": [-1.44, 0.43, 8.1, 8.9, 9.5], "optB88-vdW": [-1.14, 0.35, 9.0, 9.6, 10.1], "RPBE": [-0.88, 0.4, 8.5, 9.2, 9.7], "bonds_at_the_saddle": "Mo–F 3.31 Å", "log10_prefactor": 12.7}, {"step": "MoF5* → MoF4* + F*", "note": "In DFT further bonds parted beyond its top.", "rev-vdW-DF2": [-0.96, 0.16, 10.9, 11.2, 11.4], "r²SCAN+rVV10": [-0.97, 0.27, 9.8, 10.3, 10.6], "optB88-vdW": [-0.94, 0.16, 10.9, 11.2, 11.4], "RPBE": [-1.08, 0.19, 10.5, 10.9, 11.1], "bonds_at_the_saddle": "Mo–F 2.96 Å", "log10_prefactor": 12.6}, {"step": "MoF4* → MoF3* + F*", "rev-vdW-DF2": [-1.14, 0.09, 11.4, 11.6, 11.7], "r²SCAN+rVV10": [-0.86, 0.23, 9.9, 10.3, 10.6], "optB88-vdW": [-1.03, 0.1, 11.3, 11.5, 11.6], "RPBE": [-1.03, 0.24, 9.8, 10.3, 10.6], "bonds_at_the_saddle": "Mo–F 2.27 Å", "log10_prefactor": 12.3}, {"step": "MoF3* → MoF2* + F*", "note": "In DFT further bonds parted beyond its top.", "rev-vdW-DF2": [-0.35, 0.06, 12.3, 12.5, 12.5], "r²SCAN+rVV10": [-0.31, 0.1, 12.0, 12.1, 12.3], "optB88-vdW": [-0.5, 0.04, 12.5, 12.6, 12.7], "RPBE": [-0.39, 0.02, 12.8, 12.8, 12.8], "bonds_at_the_saddle": "Mo–F 2.65 Å", "log10_prefactor": 13.0}, {"step": "MoF2* → MoF* + F*", "note": "Its lowest proposed path had no saddle. Any further barrier is the height of a pose on that path over the lowest one.", "rev-vdW-DF2": [-2.16, 0.0, 13.0, 13.1, 13.1], "r²SCAN+rVV10": [-2.35, 0.0, 13.0, 13.1, 13.1], "optB88-vdW": [-2.0, 0.0, 13.0, 13.1, 13.1], "RPBE": [-2.42, 0.0, 13.0, 13.1, 13.1], "log10_prefactor": 13.1}, {"step": "MoF* → Mo* + F*", "rev-vdW-DF2": [0.08, 0.64, 5.5, 6.7, 7.5], "r²SCAN+rVV10": [0.02, 0.63, 5.7, 6.8, 7.6], "optB88-vdW": [0.08, 0.65, 5.4, 6.6, 7.4], "RPBE": [0.11, 0.72, 4.7, 6.0, 6.9], "bonds_at_the_saddle": "Mo–F 2.05 Å", "log10_prefactor": 12.3}, {"step": "Mo* → Mo(s)", "reaction_energy_eV": {"rev-vdW-DF2": -0.7, "r²SCAN+rVV10": -0.64, "optB88-vdW": -0.71, "RPBE": -0.48}}, {"step": "1/2 Mo(s) + Si* → 1/2 MoSi2(s)", "times": "2", "reaction_energy_eV": {"rev-vdW-DF2": -0.72, "r²SCAN+rVV10": -0.85, "optB88-vdW": -0.66, "RPBE": -0.72}}, {"step": "5/7 MoSi2(s) → 1/7 Mo5Si3(s) + Si*", "times": "7/5", "reaction_energy_eV": {"rev-vdW-DF2": 0.59, "r²SCAN+rVV10": 0.69, "optB88-vdW": 0.53, "RPBE": 0.58}}, {"step": "3/4 Mo5Si3(s) → 5/4 Mo3Si(s) + Si*", "times": "4/15", "reaction_energy_eV": {"rev-vdW-DF2": 0.75, "r²SCAN+rVV10": 0.87, "optB88-vdW": 0.73, "RPBE": 0.77}}, {"step": "Si* + F* → SiF*", "times": "3/2", "rev-vdW-DF2": [0.63, 1.27, -0.7, 1.7, 3.3], "r²SCAN+rVV10": [0.6, 1.49, -3.0, -0.2, 1.7], "optB88-vdW": [0.64, 1.28, -0.7, 1.7, 3.3], "RPBE": [0.65, 1.35, -1.5, 1.0, 2.8], "bonds_at_the_saddle": "F–Si 1.80 Å", "log10_prefactor": 12.9}, {"step": "SiF* + F* → SiF2*", "times": "3/2", "rev-vdW-DF2": [0.12, 0.74, 4.3, 5.7, 6.7], "r²SCAN+rVV10": [0.14, 0.79, 3.8, 5.3, 6.3], "optB88-vdW": [0.02, 0.74, 4.4, 5.7, 6.7], "RPBE": [0.19, 0.9, 2.6, 4.3, 5.5], "bonds_at_the_saddle": "Si–F 1.75 Å", "log10_prefactor": 12.2}, {"step": "SiF2* + F* → SiF3*", "times": "3/2", "rev-vdW-DF2": [-0.02, 0.38, 8.6, 9.3, 9.8], "r²SCAN+rVV10": [0.03, 0.45, 7.8, 8.6, 9.2], "optB88-vdW": [-0.07, 0.41, 8.2, 9.0, 9.5], "RPBE": [-0.19, 0.46, 7.7, 8.6, 9.2], "bonds_at_the_saddle": "F–Si 2.03 Å", "log10_prefactor": 12.6}, {"step": "SiF3* + F* → SiF4*", "times": "3/2", "note": "Its top is the highest of several saddles.", "rev-vdW-DF2": [0.97, 1.8, -6.9, -3.6, -1.3], "r²SCAN+rVV10": [1.02, 1.93, -8.3, -4.7, -2.2], "optB88-vdW": [0.98, 1.78, -6.8, -3.5, -1.1], "RPBE": [0.93, 2.09, -10.0, -6.1, -3.4], "bonds_at_the_saddle": "Si–F 1.79 Å", "log10_prefactor": 12.2}, {"step": "SiF4* → SiF4(g)", "times": "3/2", "rev-vdW-DF2": [0.22, 0.22, 13.0, 13.1, 13.1], "r²SCAN+rVV10": [0.26, 0.26, 12.5, 12.8, 13.0], "optB88-vdW": [0.29, 0.29, 12.3, 12.6, 12.8], "RPBE": [-0.08, 0.0, 13.0, 13.1, 13.1], "log10_prefactor": 15.0}]}, {"dose": "SiH3N(CH3)2", "sum": "1/3 Mo3Si(s) + 7/2 SiH3N(CH3)2(g) → MoSi2(s) + 7/2 HN(CH3)2(g) + 7/2 H2(g) + 11/6 Si*", "steps": [{"step": "SiH3N(CH3)2(g) → SiH3N(CH3)2*", "times": "7/2", "rev-vdW-DF2": [-1.28, 0.0, 5.0, 4.9, 4.9], "r²SCAN+rVV10": [-1.38, 0.0, 5.0, 4.9, 4.9], "optB88-vdW": [-1.3, 0.0, 5.0, 4.9, 4.9], "RPBE": [-0.22, 0.0, 1.4, 1.3, 1.2]}, {"step": "SiH3N(CH3)2* → N(CH3)2* + SiH3*", "times": "7/2", "rev-vdW-DF2": [-0.49, 0.44, 8.1, 8.9, 9.4], "r²SCAN+rVV10": [-0.54, 0.5, 7.5, 8.3, 8.9], "optB88-vdW": [-0.54, 0.47, 7.8, 8.6, 9.1], "RPBE": [-0.9, 0.41, 8.4, 9.1, 9.6], "bonds_at_the_saddle": "N–Si 2.39 Å", "log10_prefactor": 12.8}, {"step": "SiH3* → SiH2* + H*", "times": "7/2", "rev-vdW-DF2": [-0.35, 0.28, 8.9, 9.3, 9.6], "r²SCAN+rVV10": [-0.47, 0.24, 9.2, 9.6, 9.9], "optB88-vdW": [-0.28, 0.4, 7.5, 8.2, 8.7], "RPBE": [-0.2, 0.49, 6.6, 7.4, 8.0], "bonds_at_the_saddle": "Si–H 1.99 Å", "log10_prefactor": 11.7}, {"step": "SiH2* → SiH* + H*", "times": "7/2", "rev-vdW-DF2": [-0.22, 0.57, 6.9, 7.9, 8.6], "r²SCAN+rVV10": [-0.29, 0.65, 6.1, 7.3, 8.1], "optB88-vdW": [-0.13, 0.63, 6.4, 7.4, 8.2], "RPBE": [-0.25, 0.64, 6.2, 7.3, 8.1], "bonds_at_the_saddle": "Si–H 2.00 Å", "log10_prefactor": 13.0}, {"step": "SiH* → Si* + H*", "times": "7/2", "rev-vdW-DF2": [-0.4, 0.44, 8.8, 9.6, 10.1], "r²SCAN+rVV10": [-0.34, 0.53, 7.9, 8.8, 9.5], "optB88-vdW": [-0.42, 0.46, 8.6, 9.4, 10.0], "RPBE": [-0.44, 0.44, 8.8, 9.6, 10.1], "bonds_at_the_saddle": "Si–H 1.57 Å", "log10_prefactor": 13.4}, {"step": "N(CH3)2* + H* → HN(CH3)2*", "times": "7/2", "rev-vdW-DF2": [0.37, 1.35, -1.5, 1.0, 2.7], "r²SCAN+rVV10": [0.38, 1.47, -2.7, -0.1, 1.8], "optB88-vdW": [0.45, 1.44, -2.4, 0.2, 2.0], "RPBE": [0.46, 1.5, -3.0, -0.3, 1.6], "bonds_at_the_saddle": "N–H 1.53 Å", "log10_prefactor": 12.9}, {"step": "HN(CH3)2* → HN(CH3)2(g)", "times": "7/2", "rev-vdW-DF2": [1.41, 1.41, 3.0, 5.3, 7.0], "r²SCAN+rVV10": [1.57, 1.57, 1.3, 4.0, 5.8], "optB88-vdW": [1.43, 1.43, 2.8, 5.2, 6.9], "RPBE": [0.68, 0.68, 10.8, 11.8, 12.5], "log10_prefactor": 17.8}, {"step": "5/4 Mo3Si(s) + Si* → 3/4 Mo5Si3(s)", "times": "4/15", "reaction_energy_eV": {"rev-vdW-DF2": -0.75, "r²SCAN+rVV10": -0.87, "optB88-vdW": -0.73, "RPBE": -0.77}}, {"step": "1/7 Mo5Si3(s) + Si* → 5/7 MoSi2(s)", "times": "7/5", "reaction_energy_eV": {"rev-vdW-DF2": -0.59, "r²SCAN+rVV10": -0.69, "optB88-vdW": -0.53, "RPBE": -0.58}}, {"step": "2 H* → H2*", "times": "7/2", "rev-vdW-DF2": [0.98, 1.68, -3.9, -0.9, 1.2], "r²SCAN+rVV10": [1.19, 1.86, -5.8, -2.5, -0.1], "optB88-vdW": [1.0, 1.76, -4.7, -1.6, 0.6], "RPBE": [0.97, 1.75, -4.6, -1.5, 0.7], "bonds_at_the_saddle": "H–H 0.95 Å", "log10_prefactor": 13.8}, {"step": "H2* → H2(g)", "times": "7/2", "rev-vdW-DF2": [0.06, 0.06, 11.5, 11.4, 11.4], "r²SCAN+rVV10": [0.06, 0.06, 11.5, 11.5, 11.4], "optB88-vdW": [0.08, 0.08, 11.3, 11.3, 11.2], "RPBE": [-0.02, 0.0, 12.3, 12.1, 12.0], "log10_prefactor": 12.0}]}]}, "competing_reactions": {"fastest_steps_of_each_reactant_and_ligand": {"MoF6*": [{"step": "MoF6* → MoF5* + F*", "values": "as above"}, {"step": "MoF6* + SiH3* → MoF5* + SiH3F*", "note": "Its top is the highest of several saddles.", "rev-vdW-DF2": [-0.08, -5.0, -2.0, 0.1], "r²SCAN+rVV10": [-0.17, 1.85, -7.5, -4.1, -1.7], "optB88-vdW": [-0.03, 1.62, -5.0, -2.1, 0.1], "RPBE": [0.28, 1.68, -5.7, -2.6, -0.4], "bonds_at_the_saddle": "Mo–F 2.19 Å, F–Si 1.79 Å", "log10_prefactor": 12.2}, {"step": "MoF6* → MoF6(g)", "rev-vdW-DF2": [2.46, 2.46, -10.7, -6.3, -3.2], "r²SCAN+rVV10": [3.16, 3.16, -18.1, -12.4, -8.4], "optB88-vdW": [2.69, 2.69, -13.1, -8.3, -4.9], "RPBE": [1.92, 1.92, -4.9, -1.5, 0.8], "log10_prefactor": 15.3}], "SiH3N(CH3)2*": [{"step": "SiH3N(CH3)2* → N(CH3)2* + SiH3*", "values": "as above"}, {"step": "SiH3N(CH3)2* → SiH2N(CH3)2* + H*", "rev-vdW-DF2": [-0.98, 0.41, 8.1, 8.7, 9.2], "r²SCAN+rVV10": [-1.13, 0.48, 7.4, 8.1, 8.6], "optB88-vdW": [-0.9, 0.47, 7.5, 8.2, 8.7], "RPBE": [-0.94, 0.45, 7.7, 8.4, 8.9], "bonds_at_the_saddle": "Si–H 1.68 Å", "log10_prefactor": 12.3}, {"step": "SiH3N(CH3)2* → SiH3N(CH3)2(g)", "rev-vdW-DF2": [1.28, 1.28, 5.3, 7.4, 8.9], "r²SCAN+rVV10": [1.38, 1.38, 4.2, 6.6, 8.2], "optB88-vdW": [1.3, 1.3, 5.0, 7.2, 8.7], "RPBE": [0.22, 0.22, 13.0, 13.1, 13.1], "log10_prefactor": 18.7}]}, "the_precursor_alone": {"about": "One dose and purge of the precursor on the clean face at 400 °C, in rev-vdW-DF2's simulation.", "gases_given_off_less_taken_up_per_nm2": {"MoF6(g)": -42, "MoF5(g)": 38, "SiF4(g)": 10, "MoF4(g)": 0.79}, "left_on_each_nm2": {"F*": 19}, "one_of_its_routes": "MoF6(g) → MoF5(g) + F*", "steps": [{"step": "MoF6(g) → MoF6*", "values": "as above"}, {"step": "MoF6* → MoF5* + F*", "values": "as above"}, {"step": "MoF5* → MoF5(g)", "rev-vdW-DF2": [2.75, 2.75, -10.2, -5.3, -1.9], "r²SCAN+rVV10": [3.41, 3.41, -17.3, -11.1, -6.8], "optB88-vdW": [2.87, 2.87, -11.5, -6.4, -2.8], "RPBE": [1.73, 1.73, 0.6, 3.7, 5.8], "log10_prefactor": 18.9}]}, "by_thermodynamics": {"about": "Each reactant's most favourable overall reaction by itself or with the film, whatever its rate, among the calculated solids and this network's gases, by rev-vdW-DF2's free energy at 300 °C.", "MoF6": {"reaction": "3/2 MoSi2(s) + MoF6(g) → 1/2 Mo5Si3(s) + 3/2 SiF4(g)", "electronic energy, and free energy at 200, 300 and 400 °C with each gas at 1 bar, in eV": {"rev-vdW-DF2": [-5.4, -5.75, -5.83, -5.9], "r²SCAN+rVV10": [-5.92, -6.27, -6.35, -6.42], "optB88-vdW": [-5.6, -5.95, -6.03, -6.1], "RPBE": [-5.25, -5.61, -5.68, -5.76]}, "agreement": "The functionals agree on the sign at 300 °C, where they differ by up to 0.67 eV, or 11% of its mean size."}, "SiH3N(CH3)2": {"reaction": "SiH3N(CH3)2(g) → 1/4 Si3N4(s) + 1/4 SiC(s) + H2(g) + 7/4 CH4(g)", "electronic energy, and free energy at 200, 300 and 400 °C with each gas at 1 bar, in eV": {"rev-vdW-DF2": [-2.97, -3.84, -4.0, -4.16], "r²SCAN+rVV10": [-3.24, -4.11, -4.27, -4.43], "optB88-vdW": [-3.0, -3.87, -4.04, -4.19], "RPBE": [-2.63, -3.5, -3.66, -3.82]}, "agreement": "The functionals agree on the sign at 300 °C, where they differ by up to 0.61 eV, or 15% of its mean size."}}, "decomposition_in_the_gas": {"method": "Single points in Gaussian bases in our DFT code, on PBE0-D3(BJ) structures, for the single steps that a search with the learned potential OrbMol-v2 found likeliest. Saddles have transition-state theory's rates, and bonds that break without one a ceiling, from rejoining at every collision. The rates are for 10 Pa of the vapour in 100 Pa of N2, and are forward ones alone, so less is lost where the products rejoin. Surfaces, chains and routes of several steps aren't counted, and can be far faster. Against 5 measured rates of silanes' and aluminium alkyls' eliminations at high pressure, the rates were off by a mean factor of 18.1 in ωB97M-V, 19.8 in PBE0-D3(BJ) and 86.0 in r²SCAN-D4. As free-energy barriers, in ωB97M-V, 8 differences between them of over 0.2 eV (0.68 on average) were 29% off, and 100% had the right sign. So ωB97M-V missed our pass mark (tenfold, with differences under 50% off and 85% right in sign). No transition metal's rate was checked, nor the slowing at low pressure. These rates aren't in the simulation.", "MoF6": {"fastest_at_400_°C": "MoF6 → MoF5 + F", "log10 of a ceiling on the calculated channels' forward rate per second at 200, 300 and 400 °C": {"ωB97M-V": [-19.4, -12.8, -8.2], "PBE0-D3(BJ)": [-20.0, -13.2, -8.6], "r²SCAN-D4": [-26.0, -18.2, -12.8], "ωB97M(2)": [-21.4, -14.5, -9.6], "CCSD(T)": [-19.9, -13.2, -8.6]}}, "SiH3N(CH3)2": {"fastest_at_400_°C": "SiH3N(CH3)2 → SiHN(CH3)2 + H2", "log10 of the calculated channels' forward rate per second at 200, 300 and 400 °C": {"ωB97M-V": [-14.8, -9.8, -6.3], "PBE0-D3(BJ)": [-13.4, -8.7, -5.3], "r²SCAN-D4": [-12.9, -8.3, -4.9], "ωB97M(2)": [-15.8, -10.6, -7.0], "CCSD(T)": [-15.0, -10.0, -6.5]}}}}, "simulated_growth": {"about": "Simulated every 25 °C. Growth is the metal's atoms a nm² in the last cycle, and counts from 0.15. It's unlimited, as in chemical vapour deposition, if it's over 30 or if a dose of the precursor by itself still deposits over a quarter as much after 200 to 1,900 s of it, on the shared steps, which lack any traps or routes that this cycle's add. That deposit may then still be changing, by tenfold or more. What one reactant deposits otherwise is named at about that share, and etching is a net loss of the metal. Such rates assume an endless supply of gas. Self-limited growth needn't be saturated, since the cycle may clear the residues that stop a reactant by itself. A window is where growth is self-limited, the metal's share of the deposit is within 9 at.% of the film's, the precursor doesn't go on depositing with its residues, and no foreign solid is named. One is named only if it's favoured at the end of every dose (in unlimited growth, of the precursor's), among the elements and the incomplete set of compounds, nearly all binary, that were calculated. The face also has to hold over one atom a nm² of each of its foreign elements, even if only in whole ligands, so a solid may be favoured within a window too. Of several, the one that gains most for each of its atoms is named, though another may be more stable. Where the cycles swing, and no solid passes that test in all of them, one that passes it in over half of them is named. All four functionals put every checked deposition from a halide, a carbonyl or RuO4 too far uphill, by about half of its enthalpy's mean size, so a lack of growth, or etching, may be false even where they agree.", "doubt": "At 200 °C in rev-vdW-DF2 the cycles don't settle, but swing, and their mean is given. Such swings need the model's uniform layer, and may not be real. In rev-vdW-DF2 at 200 to 400 °C a dose converts or removes nearly all of the main solid in the one layer within reach, so with a deeper reach it might go on. Near or below the simulated amounts of F* and Si*, DFT's layers rebuild the face or react, so their saturation is unsure, and a real face may go on reacting. Whether rev-vdW-DF2 has a window rests on which adsorbates are assumed to crowd each other.", "rev-vdW-DF2": {"outcomes": {"50 to 125 °C": "no growth of MoSi2", "150 to 175 °C": "self-limited growth, off the film's composition", "200 to 400 °C": "self-limited growth; a dose converts or removes nearly all of the main solid within reach, so the amounts may depend on that assumed depth", "425 °C": "self-limited growth, with solid C favoured; a dose converts or removes nearly all of the main solid within reach, so the amounts may depend on that assumed depth", "450 to 650 °C": "self-limited growth; a dose converts or removes nearly all of the main solid within reach, so the amounts may depend on that assumed depth"}, "°C": [100, 150, 200, 250, 300, 350, 400], "Mo in a cycle": [0, 0.66, 5.5, 5.6, 5.8, 5.6], "Si in a cycle": [11, 11, 12, 11], "Mo from the precursor alone": [0, 0, 0, 0, 0, 0, 0], "where_the_film_loses_almost_only_Si,_which_can't_last": "100 to 125 °C", "where_the_layer_swings_from_cycle_to_cycle_so_that_the_last_ones'_mean_is_given": "200 °C", "at_125_°C_where_the_cycles_give_no_growth": {"left_on_each_nm2": {"F*": 17, "SiH2N(CH3)2*": 3.0}}}, "r²SCAN+rVV10": {"outcomes": {"50 to 125 °C": "no growth of MoSi2, with solid MoF3 favoured", "150 to 175 °C": "no growth of MoSi2", "200 °C": "self-limited growth, off the film's composition", "225 to 650 °C": "self-limited growth; a dose converts or removes nearly all of the main solid within reach, so the amounts may depend on that assumed depth"}, "°C": [100, 150, 200, 250, 300, 350, 400], "Mo in a cycle": [0, 0, 5.2, 5.3, 5.8], "Si in a cycle": [0, -0.011, 10, 11, 12], "Mo from the precursor alone": [0, 0, 0, 0, 0, 0, 0], "still_changing_in_the_last_cycle": "150 °C", "earlier_cycles_that_did_grow_where_the_last_doesn't,_if_ten_or_more": {"175 °C": 11}, "where_the_layer_swings_from_cycle_to_cycle_so_that_the_last_ones'_mean_is_given": "225 °C", "at_175_°C_where_the_cycles_give_no_growth": {"most_limiting_step": "2 H* → H2*, in the dose and purge of SiH3N(CH3)2. Its barrier on the bare face is 1.86 eV. Made ten times faster both ways, it raises the growth a few cycles later from 0.00026 to 0.44, the most of 34 tried that pile up no residue. Over the last 20 of 200 more cycles the mean growth is 0.34 with that haste, and 0.00026 without."}}, "optB88-vdW": {"°C": [100, 150, 200, 250, 300, 350, 400], "Mo in a cycle": [0, 1.2, 5.6, 4.6, 5.2, 5.9], "Si in a cycle": [0, 0, 11, 9.1, 10, 12], "Mo from the precursor alone": [0, 0, 0, 0, 0, 0, 0], "still_changing_in_the_last_cycle": "100 and 300 to 325 °C", "where_the_film_loses_almost_only_Si,_which_can't_last": "125 °C", "at_150_°C_where_the_cycles_give_no_growth": {"most_limiting_step": "2 H* → H2*, in the dose and purge of SiH3N(CH3)2. Its barrier on the bare face is 1.76 eV. Made ten times faster both ways, it raises the growth a few cycles later from 0.081 to 0.52, the most of 14 tried that pile up no residue. Over the last 20 of 200 more cycles the mean growth is 0.52 with that haste, and 0.081 without."}}, "RPBE": {"outcomes": {"50 to 475 °C": "no growth of MoSi2", "500 to 650 °C": "etching; a dose converts or removes nearly all of the main solid within reach, so the amounts may depend on that assumed depth"}, "°C": [100, 150, 200, 250, 300, 350, 400], "Mo in a cycle": [0, 0, 0, 0, 0, 0, 0], "Si in a cycle": [-0.025, -0.046, 0, -0.0053, -0.079, 0, 0], "Mo from the precursor alone": [0, 0, 0, 0, 0, 0, 0], "still_changing_in_the_last_cycle": "100 °C", "where_the_film_loses_almost_only_Si,_which_can't_last": "75, 125 to 175 and 250 to 300 °C", "at_400_°C_where_the_cycles_give_no_growth": {"left_on_each_nm2": {"F*": 15}}}, "rev-vdW-DF2, if every adsorbate crowds every other": {"50 to 275 °C": "no growth of MoSi2", "300 to 350 °C": "no growth of MoSi2, with solid MoF3 favoured", "375 °C": "no growth of MoSi2", "400 °C": "no growth of MoSi2, with solid MoF3 favoured", "425 to 475 °C": "self-limited growth", "500 to 625 °C": "no growth of MoSi2", "650 °C": "etching"}, "rev-vdW-DF2, if a metal atom can join or leave the film with one halogen, as at a kink": {"50 to 125 °C": "no growth of MoSi2", "150 to 175 °C": "self-limited growth, off the film's composition", "200 to 400 °C": "self-limited growth; a dose converts or removes nearly all of the main solid within reach, so the amounts may depend on that assumed depth", "425 °C": "self-limited growth, with solid C favoured; a dose converts or removes nearly all of the main solid within reach, so the amounts may depend on that assumed depth", "450 to 650 °C": "self-limited growth; a dose converts or removes nearly all of the main solid within reach, so the amounts may depend on that assumed depth"}}, "one_simulated_cycle": {"about": "Cycle 100 of rev-vdW-DF2's simulation at 300 °C, on each nm². Only the largest amounts are given.", "doses": [{"dose": "MoF6", "gases_given_off_less_taken_up": {"MoF6(g)": -77, "MoF5(g)": 71, "SiF4(g)": 21, "SiF2(g)": 2.1, "MoF4(g)": 0.57, "H2(g)": 0.097, "HF(g)": 0.073}, "left_after_its_purge": {"F*": 18, "H*": 0.85, "N*": 0.28}, "change_in_solids": {"MoSi2(s)": -5.0, "Mo3Si(s)": 3.2, "Mo(s)": 0.88}}, {"dose": "SiH3N(CH3)2", "gases_given_off_less_taken_up": {"H2(g)": 50, "SiH3N(CH3)2(g)": -43, "HN(CH3)2(g)": 32, "CH3NCH2(g)": 8.7, "SiF2(g)": 5.2, "SiF3N(CH3)2(g)": 1.6, "SiH3F(g)": 1.1}, "left_after_its_purge": {"Si*": 16, "H*": 1.1, "F*": 0.91, "N*": 0.28}, "change_in_solids": {"MoSi2(s)": 11, "Mo3Si(s)": -3.2, "Mo(s)": -0.88}}]}, "simulated_window_up_to_400_°C": {"rev-vdW-DF2": "200 to 400 °C", "r²SCAN+rVV10": "225 to 400 °C", "optB88-vdW": "200 to 250 and 375 to 400 °C", "RPBE": "none", "agreement": "The functionals disagree on whether there is one.", "rev-vdW-DF2, if every adsorbate crowds every other": "none", "rev-vdW-DF2, if a metal atom can join or leave the film with one halogen, as at a kink": "200 to 400 °C", "caveat": "Within rev-vdW-DF2's window, a long dose of the precursor by itself favours solid MoF3. It might go on decomposing on that solid, which the model can't show, so a real window may end far lower.", "self-limited growth, without the window's other conditions": {"rev-vdW-DF2": "150 to 400 °C", "r²SCAN+rVV10": "200 to 400 °C", "optB88-vdW": "175 to 400 °C", "RPBE": "none"}}}